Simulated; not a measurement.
{"formula": "Y3CuGeS7", "space_group": "P6_3", "property": "point defect", "of": {"defect": "S vacancy", "site": ["S", "6c", 0.0987, 0.577, 0.2593]}, "method": {"name": "HSE06 supercell at one k-point, with the atoms held where r²SCAN left them after a search in PBEsol, and corrected for its size", "program": "VASP 6.6.1, with our DFT code for the band gap and the permittivities, and pydefect 0.10.1 for the correction", "known_error": "Seven anion vacancies' levels were 0.5 eV from measured ones on average."}, "notes": ["Only the nearest neighbours are listed, so longer bonds may be left out.", "The remaining notes are on the crystal's structure and ground state.", "r²SCAN puts Cu's and Ag's filled d levels too high, so such a compound's gap is typically 0.6 to 1.1 eV too narrow, and can close."], "caution": "Some of these results are doubtful; see the notes after them.", "values": {"host_band_gap_eV": 2.86, "stable_charges": [2, 0], "further_charges_may_be_stable": true, "transition_levels": [{"charges": "+2/0", "above_valence_band_eV": 0.85, "below_conduction_band_eV": 2.01}]}, "structure": {"cell": {"a": 9.844, "c": 5.855}, "sites": [["Y", "6c", 0.1359, 0.3582, 0], ["Cu", "2a", 0, 0, 0.0673], ["Ge", "2b", "1/3", "2/3", 0.4185], ["S", "2b", "1/3", "2/3", 0.7929], ["S", "6c", 0.0987, 0.577, 0.2593], ["S", "6c", 0.1013, 0.2581, 0.5462]], "relaxed_in": "r²SCAN", "starting_structure": "a calculated one from the Materials Project"}, "ground_state": {"method": "r²SCAN", "program": "our DFT code", "energy_above_hull_meV_per_atom": 0, "magnetic_order": "none"}, "notes_on_the_results": {"notes": ["Charges from +2 to 0 were calculated, in a supercell of 48 atoms whose images lie 9.8 Å apart. There, at one mean-value k-point, away from Γ, VASP relaxed eight defect structures with PBEsol, and then, with r²SCAN, the best at each charge that the defect held. A relaxation stops, often at its first step in the second functional, once it is predicted to gain under 4 meV more in the first or 8 meV in the second, and that gain is counted. One that runs out of steps may have up to 50 meV left. The size correction (after Kumagai and Oba) uses a static permittivity of 14.6 to 16.4 by axis. Of three sites it is on the one that is lowest at a charge of +2, by 0.63 and 0.89 eV in PBEsol. Its other charges were started only there, and on another site its levels may differ.", "VASP then ran HSE06 on three of the defect's structures and on the perfect cell, with the atoms held. Those are the states that were stable in r²SCAN or might become so, and the hybrid hasn't tested any other charge. The valence-band top is the perfect cell's highest level, moved by r²SCAN's step from its k-point to the true top, and the gap of 2.9 eV is HSE06's by our DFT code.", "As the Fermi level rises through the gap, the defect's charge seems to go from +2 to 0. (+2/0) lies 0.85 eV above the valence-band top and 2.01 eV below the conduction-band bottom. It takes more than one electron at once (negative U), and there the charge +1 lies 0.39 eV higher. No negative state was found to be stable in the gap.", "Counting from the valence-band top, the study from r²SCAN's energies, in the same gap, has (+2/0) at 0.78 eV.", "At a charge of +2, one Ge atom nearby moves 1.1 Å away from the site, and then has 4 S at 2.17 to 2.39 Å. At a charge of 0, its nearest Ge (at first 2.22 Å away) moves about 0.45 Å inwards.", "No run was made at a negative charge, since the search stops where PBEsol shows no level of the defect's own for more electrons, so such a state isn't ruled out.", "The study in r²SCAN has these doubts, which the hybrid hasn't tested. A separate search, for the crystal's doping limits, found this defect lower, with a formation energy at the valence-band top of 6.09 eV at a charge of −2, though perhaps on another site. So a stable charge or a level may be missing or wrong here.", "HSE06 often makes so wide a gap too narrow, by a few tenths of an eV or, in the widest, by over 2 eV, so levels may lie further from one edge or both than is given, and one just inside the true gap may be missed."]}, "run_times": {"this_property": ["Our DFT code, r²SCAN single point (24 atoms, 36 k-points): 18 s on 4 vCPUs (AMD EPYC).", "Our DFT code, HSE06 single point with band energies (24 atoms, 36 k-points, bands at 3 k-points): 3.8 min on 16 vCPUs (AMD EPYC).", "Our DFT code, r²SCAN single point with band energies (24 atoms, 45 k-points, bands at 4 k-points): 28 s on 4 vCPUs (AMD EPYC).", "Our DFT code, r²SCAN DFPT Γ-point phonons, permittivity and Born charges with their ground state (24 atoms, 45 k-points, further k-points of its own for the field's response): 2.0 min on 16 vCPUs (AMD EPYC).", "pydefect, finite-size charge corrections, 10 runs: 2 to 3 s each on 4 vCPUs (AMD EPYC), summing to 22 s.", "Its runs, timed or not, include those on the perfect crystal, and the semilocal search for the defect's structures."]}}